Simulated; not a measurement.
{"material": "PdGe on GaSb(110)", "family": "semiconductors under one contact", "design": {"semiconductor": "GaSb", "face": "(110)", "contact": "PdGe"}, "name": "PdGe on GaSb(110)", "semiconductor": "GaSb", "semiconductor_face": "(110)", "contact": "PdGe", "contact_structure": "MnP type", "contact_space_group": "Pnma", "spin": "none, so any magnetic order is left out", "terminating_element": null, "segregated_element": null, "method": "Periodic cells of alternating semiconductor and contact, each with two interfaces and its own orientation of the contact, which takes the strain. The learned potential PET-MAD chose each cell's endings and arrangement. Our DFT code then relaxed all but the semiconductor's middle in r²SCAN (PAW, 480 eV). A barrier joins r²SCAN's Fermi level to the bulk's HSE06 band edges through the electrostatic potential in that middle, with spin–orbit coupling in the valence edge. It and the interface energy are means of the cell's two interfaces. The interface energy is against the bulk semiconductor and the strained contact, whose strain energy is the learned potential's, at the chemical potentials given, which are in the middle of any range that is left free, and against the pure element for any added atoms. That with no reservoir has each cell at the potentials that favour it least, of those that the two crystals allow. A relaxation has settled once its forces are under 0.12 eV/Å and the next step promises under 0.03 eV, or once they are under 0.35 eV/Å and two steps have gained under 0.03 eV.", "check_against_measurements": {"summary": "The calculated electron barriers were compared with 84 published values, for cleanly laid metals and a few silicides on 16 semiconductors, and their difference between two semiconductors under one contact was 0.42 eV off (root mean square), or 0.38 eV without two partly finished cases. Diamond, SiC, GaN and ZnO were then set aside, as their barriers had been 0.6 to 1.2 eV off in separate checks of changing the contact, and on the other eleven it was 0.30 eV off, against 0.58 eV for predicting none, with barriers that were 0.16 eV too low on average, and nearly 0.4 eV on ZnS, ZnTe and CdTe. The difference between two contacts on one III–V crystal was worse than predicting none, and so was that between two nitrides or other such compounds on Si or Ge. On Ge, counting a later comparison, six of the seven contacts that were calculated under 0.35 eV measure 0.49 to 0.60. The ordered alloys, InAs, GaSb, AlSb, AlP, BP, BAs, BeTe, CdSe, the polar faces of CdS, compound contacts on any of these but Si and Ge, hole barriers, interface energies and the effect of changing the face are unchecked.", "properties": {"electron barrier": {"bar": "missed, with an error in a change of 0.42 eV, against a bar of 0.40 and 1.50 for predicting no change, once two partly finished cases are counted", "least_change_taken_as_resolved": "0.45 eV"}}, "failed": {"a barrier's change between two contacts on one III–V crystal": "an error in a change of 0.22 eV, against a bar of 0.40 and 0.17 for predicting no change", "a barrier's change between two nitrides or other such compounds on Si or Ge": "an error in a change of 0.36 eV, against a bar of 0.40 and 0.26 for predicting no change"}}, "notes": ["every interface is clean and at 0 K; the search lets the outer 3 to 4 Å of each crystal mix, which for a reactive metal can take up most or all of the contact, as that may be only 11 Å thick", "the search is short and can miss the lowest arrangement, and the barriers have no image lowering or band bending", "the k-mesh is shifted to leave out the zone's centre, so states at a band's very edge aren't sampled; a negative barrier means that the Fermi level lies in the band, and its size is rough", "VASP supplied the band edges' small steps from the k-mesh to the true extrema, and the spin–orbit shift"], "caution": "Some of these results are doubtful; see the notes after them.", "electron_barrier_eV": 0.46, "hole_barrier_eV": 0.08, "hse06_band_gap_eV": 0.54, "interface_energy_J_per_m2": 0.53, "interface_energy_with_no_reservoir_J_per_m2": 0.84, "values_are": "means over the cells", "cells_without_a_result": 0, "barrier_standard_error_eV": 0.07, "barrier_standard_error_is": "from the 0.14 eV by which such a contact's cells usually scatter", "chemical_potentials_against_the_elements_eV": {"Ga": -0.23, "Sb": -0.23, "Pd": -0.42, "Ge": -0.42}, "cells": [{"contact_face": "(100)", "contact_strains_percent": [-2.4, -2.5], "area_angstrom2": 106.4, "formula": "Ga51Ge50Pd62Sb50", "electron_barrier_eV": 0.31, "hole_barrier_eV": 0.23, "interface_energy_J_per_m2": 0.44, "k_mesh": [4, 2, 1], "largest_force_eV_per_angstrom": 0.113, "relaxation_settled": true, "thickest_mixed_layer_angstrom": 2.2, "contact_atoms": 112, "contact_atoms_over_3.6_angstrom_from_the_semiconductors": 77, "structure_from_the_learned_potential": {"lattice_angstrom": [[0.0, 6.132, 0.0], [-17.344, 0.0, 0.0], [5.932, -1.149, 43.076]], "species": ["Pd", "Pd", "Pd", "Pd", "Pd", "Pd", "Pd", "Pd", "Pd", "Pd", "Ge", "Ge", "Ge", "Ge", "Ge", "Ge", "Ge", "Ge", "Ge", "Ge", "Pd", "Pd", "Pd", "Pd", "Pd", "Pd", "Pd", "Pd", "Pd", "Pd", "Ga", "Ga", "Ga", "Ga", "Sb", "Ga", "Ga", "Ga", "Sb", "Sb", "Sb", "Sb", "Pd", "Sb", "Ga", "Sb", "Ga", "Sb", "Sb", "Ga", "Ga", "Sb", "Sb", "Ga", "Ga", "Ga", "Ga", "Sb", "Sb", "Sb", "Sb", "Sb", "Sb", "Ga", "Ga", "Ga", "Ga", "Sb", "Sb", "Sb", "Sb", "Ga", "Ga", "Ga", "Ga", "Sb", "Sb", "Sb", "Sb", "Ga", "Ga", "Ga", "Ga", "Sb", "Sb", "Sb", "Sb", "Ga", "Ga", "Ga", "Ga", "Sb", "Sb", "Sb", "Sb", "Ga", "Ga", "Ga", "Ga", "Sb", "Sb", "Sb", "Sb", "Ga", "Ga", "Ga", "Ga", "Ga", "Ga", "Sb", "Ga", "Sb", "Sb", "Ga", "Sb", "Ga", "Sb", "Sb", "Sb", "Ga", "Ga", "Sb", "Ga", "Sb", "Sb", "Ga", "Ga", "Ga", "Ga", "Pd", "Sb", "Sb", "Sb", "Pd", "Pd", "Pd", "Pd", "Pd", "Pd", "Pd", "Pd", "Pd", "Pd", "Ge", "Ge", "Ge", "Ge", "Ge", "Ge", "Ge", "Ge", "Ge", "Ge", "Pd", "Pd", "Pd", "Pd", "Pd", "Pd", "Pd", "Pd", "Pd", "Pd", "Ge", "Ge", "Ge", "Ge", "Ge", "Ge", "Ge", "Ge", "Ge", "Ge", "Pd", "Pd", "Pd", "Pd", "Pd", "Pd", "Pd", "Pd", "Pd", "Pd", "Ge", "Ge", "Ge", "Ge", "Ge", "Ge", "Ge", "Ge", "Ge", "Ge", "Pd", "Pd", "Pd", "Pd", "Pd", "Pd", "Pd", "Pd", "Pd", "Pd", "Ge", "Ge", "Ge", "Ge", "Ge", "Ge", "Ge", "Ge", "Ge", "Ge"], "cartesian_positions_angstrom": [[-2.605, 4.174, -17.328], [-16.42, 4.137, -17.328], [-9.43, 4.128, -17.298], [-5.856, 4.164, -17.256], [-12.919, 4.123, -17.269], [-11.198, 1.804, -17.28], [-14.648, 1.808, -17.286], [-7.634, 1.828, -17.243], [-0.858, 1.84, -17.288], [-4.214, 1.813, -17.218], [-7.667, 5.559, -16.232], [-0.827, 5.597, -16.254], [-11.166, 5.537, -16.183], [-14.691, 5.526, -16.187], [-4.198, 5.65, -16.033], [-9.443, 2.492, -15.404], [-16.402, 2.504, -15.432], [-2.515, 2.61, -15.352], [-5.935, 2.548, -15.316], [-12.938, 2.473, -15.337], [-9.343, 4.861, -14.385], [-16.585, 4.837, -14.396], [-5.972, 4.919, -14.324], [-7.701, 1.073, -14.374], [-12.928, 4.87, -14.333], [-11.162, 1.025, -14.37], [-14.71, 1.016, -14.38], [-2.41, 4.957, -14.282], [-0.779, 1.117, -14.365], [-4.196, 1.155, -14.117], [-14.766, 3.548, -13.355], [-11.133, 3.529, -13.34], [-4.17, 3.628, -13.204], [-0.889, 3.345, -13.067], [-7.644, 3.339, -12.908], [-8.891, 6.126, -12.247], [-16.962, 6.009, -12.242], [-12.945, 6.032, -12.14], [-6.058, 0.366, -12.11], [-2.278, 0.796, -12.045], [-14.981, 1.555, -11.602], [-10.924, 1.574, -11.57], [-4.459, 2.287, -11.188], [-4.27, 4.839, -10.088], [-2.196, 2.976, -9.981], [-0.0, 4.578, -9.9], [-6.438, 3.168, -9.831], [-8.648, 4.698, -9.82], [-12.99, 4.668, -9.755], [-15.143, 3.168, -9.516], [-10.813, 3.21, -9.496], [-2.18, 1.561, -7.661], [-6.475, 1.569, -7.648], [-0.066, 6.091, -7.644], [-4.33, 6.107, -7.619], [-8.616, 6.146, -7.588], [-13.008, 0.023, -7.572], [-15.211, 1.482, -7.52], [-10.815, 1.506, -7.512], [-13.008, 4.599, -5.42], [-8.672, 4.599, -5.42], [-4.336, 4.599, -5.42], [0.0, 4.599, -5.42], [-10.84, 3.066, -5.42], [-6.504, 3.066, -5.42], [-2.168, 3.066, -5.42], [-15.176, 3.066, -5.42], [-10.84, 1.533, -3.252], [-6.504, 1.533, -3.252], [-2.168, 1.533, -3.252], [-15.176, 1.533, -3.252], [-8.672, 0.0, -3.252], [-4.336, 0.0, -3.252], [0.0, 0.0, -3.252], [-13.008, 0.0, -3.252], [-8.672, 4.599, -1.084], [-4.336, 4.599, -1.084], [0.0, 4.599, -1.084], [-13.008, 4.599, -1.084], [-6.504, 3.066, -1.084], [-2.168, 3.066, -1.084], [-15.176, 3.066, -1.084], [-10.84, 3.066, -1.084], [-6.504, 1.533, 1.084], [-2.168, 1.533, 1.084], [-15.176, 1.533, 1.084], [-10.84, 1.533, 1.084], [-4.336, 0.0, 1.084], [0.0, 0.0, 1.084], [-13.008, 0.0, 1.084], [-8.672, 0.0, 1.084], [-4.336, 4.599, 3.252], [0.0, 4.599, 3.252], [-13.008, 4.599, 3.252], [-8.672, 4.599, 3.252], [-2.168, 3.066, 3.252], [-15.176, 3.066, 3.252], [-10.84, 3.066, 3.252], [-6.504, 3.066, 3.252], [-2.168, 1.533, 5.42], [-15.176, 1.533, 5.42], [-10.84, 1.533, 5.42], [-6.504, 1.533, 5.42], [0.0, 0.0, 5.42], [-13.008, 0.0, 5.42], [-8.672, 0.0, 5.42], [-4.336, 0.0, 5.42], [-15.199, 3.131, 7.509], [-2.153, 3.113, 7.516], [-4.335, 4.561, 7.544], [-6.538, 3.085, 7.591], [-0.009, 4.628, 7.6], [-13.016, 4.583, 7.609], [-10.84, 3.036, 7.64], [-8.696, 4.621, 7.683], [-4.204, 6.106, 9.645], [-15.218, 1.6, 9.639], [-2.125, 1.576, 9.648], [-6.364, 1.487, 9.721], [-17.337, 0.032, 9.755], [-13.11, 6.119, 9.773], [-10.875, 1.431, 9.799], [-8.498, 5.941, 10.077], [-8.558, 2.59, 12.056], [-4.619, 5.05, 12.07], [-11.897, 2.446, 12.117], [-5.574, 2.45, 12.11], [-15.541, 2.52, 12.107], [-1.943, 2.447, 12.135], [-7.434, 5.061, 12.213], [-13.738, 5.36, 12.351], [-10.226, 5.274, 12.42], [-0.12, 5.414, 12.371], [-0.057, 3.032, 13.723], [-13.747, 3.026, 13.811], [-3.691, 3.039, 13.825], [-15.588, 0.632, 13.827], [-1.9, 0.652, 13.908], [-12.053, 0.654, 13.988], [-5.4, 0.635, 13.998], [-10.401, 3.055, 14.073], [-8.715, 0.717, 14.112], [-6.973, 3.03, 14.174], [-1.891, 4.457, 14.845], [-15.623, 4.419, 14.908], [-8.653, 4.554, 15.072], [-12.121, 4.492, 15.07], [-5.301, 4.522, 15.096], [-0.077, 1.342, 15.558], [-3.577, 1.366, 15.647], [-13.901, 1.36, 15.668], [-10.431, 1.37, 15.861], [-6.971, 1.331, 15.893], [-0.11, 3.724, 16.649], [-13.922, 3.742, 16.776], [-3.505, 3.728, 16.805], [-10.402, 3.755, 16.929], [-15.688, 6.08, 16.77], [-1.804, 6.076, 16.797], [-6.986, 3.751, 16.993], [-12.201, 6.097, 16.936], [-5.191, 6.09, 16.985], [-8.721, 6.092, 17.04], [-8.71, 2.316, 18.09], [-12.207, 2.331, 17.983], [-15.704, 2.315, 17.863], [-1.773, 2.279, 17.891], [-5.205, 2.323, 18.033], [-6.951, 5.39, 18.847], [-10.479, 5.377, 18.812], [-13.98, 5.374, 18.682], [-0.065, 5.336, 18.593], [-3.455, 5.344, 18.732], [-6.946, 2.99, 19.894], [-10.491, 2.995, 19.869], [-13.982, 3.01, 19.772], [-0.071, 3.019, 19.746], [-3.438, 2.998, 19.836], [-8.728, 0.669, 19.944], [-12.247, 0.677, 19.859], [-15.725, 0.681, 19.769], [-1.726, 0.669, 19.812], [-5.165, 0.669, 19.907], [-8.725, 4.411, 20.989], [-12.247, 4.437, 20.94], [-15.701, 4.46, 20.886], [-1.742, 4.467, 20.95], [-5.186, 4.42, 20.981], [-6.956, 1.343, 21.754], [-10.491, 1.359, 21.746], [-13.976, 1.381, 21.665], [-0.05, 1.404, 21.671], [-3.456, 1.372, 21.742], [-6.968, 3.728, 22.82], [-10.495, 3.743, 22.812], [-13.987, 3.738, 22.762], [-0.03, 3.741, 22.801], [-3.45, 3.738, 22.833], [-8.728, 6.059, 22.856], [-12.255, 6.069, 22.825], [-15.689, 6.074, 22.791], [-1.723, 6.075, 22.861], [-5.205, 6.054, 22.856], [-8.732, 2.308, 23.926], [-12.251, 2.315, 23.907], [-15.674, 2.268, 23.912], [-1.723, 2.304, 23.966], [-5.223, 2.302, 23.934], [-6.985, 5.344, 24.701], [-10.495, 5.39, 24.694], [-13.971, 5.36, 24.663], [0.005, 5.358, 24.716], [-3.478, 5.382, 24.723]]}, "structure_relaxed_in_r2scan": {"lattice_angstrom": [[0.0, 6.132, 0.0], [-17.344, 0.0, 0.0], [5.933, -1.148, 43.051]], "species": ["Pd", "Pd", "Pd", "Pd", "Pd", "Pd", "Pd", "Pd", "Pd", "Pd", "Ge", "Ge", "Ge", "Ge", "Ge", "Ge", "Ge", "Ge", "Ge", "Ge", "Pd", "Pd", "Pd", "Pd", "Pd", "Pd", "Pd", "Pd", "Pd", "Pd", "Ga", "Ga", "Ga", "Ga", "Sb", "Ga", "Ga", "Ga", "Sb", "Sb", "Sb", "Sb", "Pd", "Sb", "Ga", "Sb", "Ga", "Sb", "Sb", "Ga", "Ga", "Sb", "Sb", "Ga", "Ga", "Ga", "Ga", "Sb", "Sb", "Sb", "Sb", "Sb", "Sb", "Ga", "Ga", "Ga", "Ga", "Sb", "Sb", "Sb", "Sb", "Ga", "Ga", "Ga", "Ga", "Sb", "Sb", "Sb", "Sb", "Ga", "Ga", "Ga", "Ga", "Sb", "Sb", "Sb", "Sb", "Ga", "Ga", "Ga", "Ga", "Sb", "Sb", "Sb", "Sb", "Ga", "Ga", "Ga", "Ga", "Sb", "Sb", "Sb", "Sb", "Ga", "Ga", "Ga", "Ga", "Ga", "Ga", "Sb", "Ga", "Sb", "Sb", "Ga", "Sb", "Ga", "Sb", "Sb", "Sb", "Ga", "Ga", "Sb", "Ga", "Sb", "Sb", "Ga", "Ga", "Ga", "Ga", "Pd", "Sb", "Sb", "Sb", "Pd", "Pd", "Pd", "Pd", "Pd", "Pd", "Pd", "Pd", "Pd", "Pd", "Ge", "Ge", "Ge", "Ge", "Ge", "Ge", "Ge", "Ge", "Ge", "Ge", "Pd", "Pd", "Pd", "Pd", "Pd", "Pd", "Pd", "Pd", "Pd", "Pd", "Ge", "Ge", "Ge", "Ge", "Ge", "Ge", "Ge", "Ge", "Ge", "Ge", "Pd", "Pd", "Pd", "Pd", "Pd", "Pd", "Pd", "Pd", "Pd", "Pd", "Ge", "Ge", "Ge", "Ge", "Ge", "Ge", "Ge", "Ge", "Ge", "Ge", "Pd", "Pd", "Pd", "Pd", "Pd", "Pd", "Pd", "Pd", "Pd", "Pd", "Ge", "Ge", "Ge", "Ge", "Ge", "Ge", "Ge", "Ge", "Ge", "Ge"], "cartesian_positions_angstrom": [[-2.554, 4.151, -17.332], [-16.427, 4.128, -17.324], [-9.424, 4.124, -17.299], [-5.907, 4.155, -17.27], [-12.945, 4.126, -17.304], [-11.21, 1.798, -17.267], [-14.67, 1.799, -17.281], [-7.675, 1.806, -17.222], [-0.797, 1.81, -17.251], [-4.233, 1.804, -17.186], [-7.682, 5.564, -16.201], [-0.819, 5.599, -16.203], [-11.186, 5.525, -16.185], [-14.701, 5.524, -16.165], [-4.201, 5.63, -16.084], [-9.466, 2.475, -15.397], [-16.4, 2.492, -15.378], [-2.53, 2.576, -15.364], [-5.938, 2.534, -15.341], [-12.947, 2.485, -15.375], [-9.391, 4.873, -14.371], [-16.562, 4.874, -14.367], [-5.944, 4.902, -14.324], [-7.677, 1.069, -14.332], [-12.932, 4.857, -14.333], [-11.207, 1.014, -14.361], [-14.657, 1.012, -14.361], [-2.468, 4.962, -14.3], [-0.839, 1.118, -14.282], [-4.242, 1.13, -14.101], [-14.781, 3.531, -13.338], [-11.156, 3.488, -13.349], [-4.157, 3.566, -13.235], [-0.914, 3.381, -13.076], [-7.667, 3.38, -12.948], [-8.942, 6.148, -12.246], [-16.913, 6.035, -12.218], [-12.958, 6.014, -12.151], [-6.093, 0.406, -12.114], [-2.332, 0.573, -12.074], [-14.956, 1.567, -11.585], [-10.954, 1.574, -11.562], [-4.367, 2.276, -11.183], [-4.254, 4.846, -10.046], [-2.16, 3.001, -10.048], [0.009, 4.61, -9.892], [-6.41, 3.155, -9.829], [-8.638, 4.687, -9.835], [-12.986, 4.69, -9.74], [-15.135, 3.186, -9.498], [-10.816, 3.227, -9.483], [-2.17, 1.585, -7.687], [-6.468, 1.566, -7.638], [-0.069, 6.099, -7.64], [-4.312, 6.116, -7.611], [-8.61, 6.142, -7.594], [-13.004, 0.04, -7.565], [-15.212, 1.488, -7.509], [-10.805, 1.509, -7.51], [-13.008, 4.599, -5.42], [-8.672, 4.599, -5.42], [-4.336, 4.599, -5.42], [0.0, 4.599, -5.42], [-10.84, 3.066, -5.42], [-6.504, 3.066, -5.42], [-2.168, 3.066, -5.42], [-15.176, 3.066, -5.42], [-10.84, 1.533, -3.252], [-6.504, 1.533, -3.252], [-2.168, 1.533, -3.252], [-15.176, 1.533, -3.252], [-8.672, 0.0, -3.252], [-4.336, 0.0, -3.252], [0.0, 0.0, -3.252], [-13.008, 0.0, -3.252], [-8.672, 4.599, -1.084], [-4.336, 4.599, -1.084], [0.0, 4.599, -1.084], [-13.008, 4.599, -1.084], [-6.504, 3.066, -1.084], [-2.168, 3.066, -1.084], [-15.176, 3.066, -1.084], [-10.84, 3.066, -1.084], [-6.504, 1.533, 1.084], [-2.168, 1.533, 1.084], [-15.176, 1.533, 1.084], [-10.84, 1.533, 1.084], [-4.336, 0.0, 1.084], [0.0, 0.0, 1.084], [-13.008, 0.0, 1.084], [-8.672, 0.0, 1.084], [-4.336, 4.599, 3.252], [0.0, 4.599, 3.252], [-13.008, 4.599, 3.252], [-8.672, 4.599, 3.252], [-2.168, 3.066, 3.252], [-15.176, 3.066, 3.252], [-10.84, 3.066, 3.252], [-6.504, 3.066, 3.252], [-2.168, 1.533, 5.42], [-15.176, 1.533, 5.42], [-10.84, 1.533, 5.42], [-6.504, 1.533, 5.42], [0.0, 0.0, 5.42], [-13.008, 0.0, 5.42], [-8.672, 0.0, 5.42], [-4.336, 0.0, 5.42], [-15.182, 3.126, 7.51], [-2.137, 3.12, 7.508], [-4.314, 4.571, 7.537], [-6.512, 3.094, 7.575], [0.01, 4.626, 7.594], [-13.001, 4.58, 7.616], [-10.822, 3.027, 7.656], [-8.674, 4.622, 7.678], [-4.17, 6.106, 9.647], [-15.211, 1.608, 9.657], [-2.097, 1.58, 9.642], [-6.31, 1.52, 9.705], [-17.315, 0.02, 9.756], [-13.104, 6.112, 9.788], [-10.833, 1.389, 9.817], [-8.374, 5.909, 10.081], [-8.607, 2.57, 12.104], [-4.678, 5.039, 12.036], [-11.869, 2.405, 12.127], [-5.605, 2.448, 12.121], [-15.557, 2.504, 12.126], [-1.97, 2.38, 12.138], [-7.462, 5.06, 12.28], [-13.798, 5.379, 12.378], [-10.25, 5.288, 12.434], [-0.135, 5.426, 12.394], [-0.088, 3.058, 13.703], [-13.755, 3.047, 13.782], [-3.667, 3.058, 13.796], [-15.633, 0.646, 13.825], [-1.884, 0.666, 13.933], [-12.1, 0.655, 13.986], [-5.324, 0.646, 13.958], [-10.433, 3.054, 14.085], [-8.774, 0.715, 14.114], [-6.988, 3.002, 14.171], [-1.898, 4.456, 14.884], [-15.63, 4.422, 14.895], [-8.655, 4.538, 15.045], [-12.14, 4.498, 15.068], [-5.315, 4.524, 15.053], [-0.065, 1.367, 15.586], [-3.576, 1.379, 15.661], [-13.919, 1.386, 15.66], [-10.454, 1.355, 15.88], [-6.968, 1.298, 15.855], [-0.072, 3.72, 16.651], [-13.958, 3.727, 16.764], [-3.539, 3.722, 16.791], [-10.447, 3.743, 16.918], [-15.667, 6.092, 16.77], [-1.788, 6.089, 16.799], [-6.958, 3.722, 16.976], [-12.258, 6.106, 16.928], [-5.205, 6.081, 16.965], [-8.708, 6.07, 17.015], [-8.714, 2.317, 18.069], [-12.236, 2.346, 18.006], [-15.71, 2.319, 17.928], [-1.774, 2.315, 17.919], [-5.212, 2.307, 18.044], [-6.962, 5.391, 18.802], [-10.485, 5.391, 18.765], [-13.994, 5.378, 18.673], [-0.053, 5.357, 18.583], [-3.456, 5.364, 18.694], [-6.96, 3.002, 19.881], [-10.487, 3.012, 19.854], [-13.979, 3.028, 19.802], [-0.063, 3.039, 19.775], [-3.464, 3.022, 19.83], [-8.733, 0.667, 19.932], [-12.247, 0.671, 19.86], [-15.715, 0.675, 19.826], [-1.732, 0.674, 19.83], [-5.188, 0.658, 19.913], [-8.73, 4.417, 20.986], [-12.234, 4.444, 20.942], [-15.694, 4.462, 20.912], [-1.757, 4.472, 20.94], [-5.206, 4.424, 20.98], [-6.966, 1.347, 21.728], [-10.493, 1.364, 21.704], [-13.964, 1.376, 21.665], [-0.056, 1.396, 21.675], [-3.467, 1.379, 21.698], [-6.968, 3.726, 22.794], [-10.507, 3.729, 22.787], [-13.964, 3.728, 22.748], [-0.049, 3.738, 22.762], [-3.456, 3.726, 22.796], [-8.746, 6.084, 22.837], [-12.233, 6.092, 22.822], [-15.68, 6.091, 22.803], [-1.762, 6.096, 22.843], [-5.198, 6.086, 22.836], [-8.742, 2.313, 23.915], [-12.236, 2.304, 23.922], [-15.674, 2.285, 23.925], [-1.736, 2.308, 23.964], [-5.228, 2.312, 23.938], [-6.994, 5.366, 24.656], [-10.48, 5.373, 24.662], [-13.951, 5.37, 24.656], [-0.018, 5.366, 24.67], [-3.501, 5.375, 24.687]]}}, {"contact_face": "(001)", "contact_strains_percent": [6.1, -2.5], "area_angstrom2": 106.4, "formula": "Ga47Ge40Pd51Sb47", "electron_barrier_eV": 0.52, "hole_barrier_eV": 0.02, "interface_energy_J_per_m2": 0.45, "k_mesh": [4, 2, 1], "largest_force_eV_per_angstrom": 0.079, "relaxation_settled": true, "thickest_mixed_layer_angstrom": 1.3, "contact_atoms": 91, "contact_atoms_over_3.6_angstrom_from_the_semiconductors": 56, "structure_from_the_learned_potential": {"lattice_angstrom": [[0.0, 6.132, 0.0], [-17.344, 0.0, 0.0], [-2.996, 2.386, 38.941]], "species": ["Pd", "Pd", "Pd", "Pd", "Pd", "Ge", "Ge", "Ge", "Ge", "Ge", "Ge", "Ge", "Ge", "Ge", "Ge", "Pd", "Pd", "Pd", "Pd", "Pd", "Pd", "Pd", "Pd", "Pd", "Pd", "Ga", "Ga", "Ga", "Ga", "Ga", "Sb", "Sb", "Sb", "Sb", "Pd", "Ga", "Sb", "Sb", "Sb", "Sb", "Ga", "Ga", "Ga", "Ga", "Ga", "Sb", "Ga", "Sb", "Ga", "Sb", "Sb", "Sb", "Sb", "Sb", "Sb", "Ga", "Ga", "Ga", "Ga", "Sb", "Sb", "Sb", "Sb", "Ga", "Ga", "Ga", "Ga", "Sb", "Sb", "Sb", "Sb", "Ga", "Ga", "Ga", "Ga", "Sb", "Sb", "Sb", "Sb", "Ga", "Ga", "Ga", "Ga", "Sb", "Sb", "Sb", "Sb", "Ga", "Ga", "Ga", "Ga", "Sb", "Sb", "Sb", "Sb", "Ga", "Ga", "Ga", "Ga", "Sb", "Sb", "Sb", "Ga", "Ga", "Ga", "Sb", "Ga", "Ga", "Ga", "Ga", "Sb", "Sb", "Sb", "Sb", "Ga", "Sb", "Sb", "Sb", "Ga", "Ga", "Pd", "Pd", "Pd", "Pd", "Pd", "Pd", "Pd", "Pd", "Pd", "Pd", "Ge", "Ge", "Ge", "Ge", "Ge", "Ge", "Ge", "Ge", "Ge", "Ge", "Pd", "Pd", "Pd", "Pd", "Pd", "Pd", "Pd", "Pd", "Pd", "Pd", "Ge", "Ge", "Ge", "Ge", "Ge", "Ge", "Ge", "Ge", "Ge", "Ge", "Pd", "Pd", "Pd", "Pd", "Pd", "Pd", "Pd", "Pd", "Pd", "Pd", "Ge", "Ge", "Ge", "Ge", "Ge", "Ge", "Ge", "Ge", "Ge", "Ge", "Pd", "Pd", "Pd", "Pd", "Pd"], "cartesian_positions_angstrom": [[-14.404, 0.143, -16.608], [-10.881, 0.143, -16.563], [-7.417, 0.182, -16.5], [-3.947, 0.191, -16.384], [-0.388, 0.267, -16.39], [-5.709, 4.47, -15.78], [-9.191, 4.404, -15.796], [-2.143, 4.512, -15.728], [-16.061, 4.488, -15.732], [-12.64, 4.336, -15.789], [-14.326, 2.054, -15.009], [-10.971, 1.988, -14.88], [-7.5, 2.059, -14.825], [-3.974, 2.072, -14.75], [-0.342, 2.088, -14.638], [-12.696, 0.156, -14.311], [-9.127, 0.174, -14.176], [-5.832, 0.158, -14.003], [-15.92, 0.226, -14.021], [-2.179, 0.196, -13.963], [-5.807, 3.333, -13.521], [-2.182, 3.356, -13.481], [-9.311, 3.219, -13.497], [-15.798, 3.389, -13.47], [-12.688, 3.094, -13.436], [-10.997, 5.057, -12.864], [-0.356, 5.026, -12.697], [-4.005, 4.941, -12.635], [-7.568, 4.933, -12.605], [-14.124, 5.113, -12.536], [-14.639, 1.681, -11.762], [-5.551, 1.478, -11.64], [-2.64, 1.508, -11.615], [-9.405, 1.191, -11.616], [-12.076, 0.867, -11.558], [-11.115, 2.83, -10.014], [-8.716, 4.497, -9.978], [-0.028, 4.697, -9.915], [-12.965, 4.819, -9.896], [-4.314, 4.664, -9.83], [-15.177, 3.236, -9.615], [-6.459, 3.079, -9.626], [-2.142, 3.16, -9.548], [-8.697, 6.043, -7.699], [-17.329, 6.127, -7.631], [-10.816, 1.561, -7.628], [-4.336, 6.143, -7.605], [-15.159, 1.545, -7.567], [-12.967, 0.035, -7.574], [-6.533, 1.478, -7.538], [-2.155, 1.509, -7.514], [-13.008, 4.599, -5.42], [-8.672, 4.599, -5.42], [-4.336, 4.599, -5.42], [0.0, 4.599, -5.42], [-10.84, 3.066, -5.42], [-6.504, 3.066, -5.42], [-2.168, 3.066, -5.42], [-15.176, 3.066, -5.42], [-10.84, 1.533, -3.252], [-6.504, 1.533, -3.252], [-2.168, 1.533, -3.252], [-15.176, 1.533, -3.252], [-8.672, 0.0, -3.252], [-4.336, 0.0, -3.252], [0.0, 0.0, -3.252], [-13.008, 0.0, -3.252], [-8.672, 4.599, -1.084], [-4.336, 4.599, -1.084], [0.0, 4.599, -1.084], [-13.008, 4.599, -1.084], [-6.504, 3.066, -1.084], [-2.168, 3.066, -1.084], [-15.176, 3.066, -1.084], [-10.84, 3.066, -1.084], [-6.504, 1.533, 1.084], [-2.168, 1.533, 1.084], [-15.176, 1.533, 1.084], [-10.84, 1.533, 1.084], [-4.336, 0.0, 1.084], [0.0, 0.0, 1.084], [-13.008, 0.0, 1.084], [-8.672, 0.0, 1.084], [-4.336, 4.599, 3.252], [0.0, 4.599, 3.252], [-13.008, 4.599, 3.252], [-8.672, 4.599, 3.252], [-2.168, 3.066, 3.252], [-15.176, 3.066, 3.252], [-10.84, 3.066, 3.252], [-6.504, 3.066, 3.252], [-2.168, 1.533, 5.42], [-15.176, 1.533, 5.42], [-10.84, 1.533, 5.42], [-6.504, 1.533, 5.42], [0.0, 0.0, 5.42], [-13.008, 0.0, 5.42], [-8.672, 0.0, 5.42], [-4.336, 0.0, 5.42], [-17.345, 4.536, 7.474], [-4.358, 4.568, 7.535], [-12.988, 4.558, 7.532], [-2.183, 3.049, 7.61], [-15.165, 3.044, 7.613], [-6.54, 3.027, 7.68], [-8.674, 4.628, 7.651], [-10.805, 3.016, 7.687], [-0.006, 0.038, 9.49], [-4.263, 0.085, 9.586], [-13.087, 0.061, 9.592], [-2.103, 1.606, 9.845], [-15.242, 1.593, 9.846], [-6.464, 1.604, 10.0], [-10.885, 1.573, 10.007], [-8.663, 6.027, 9.976], [-13.627, 4.453, 11.569], [-3.727, 4.499, 11.577], [-0.01, 4.596, 11.644], [-7.179, 4.617, 11.72], [-10.159, 4.64, 11.831], [-5.594, 2.699, 12.372], [-11.734, 2.681, 12.375], [-15.555, 2.624, 12.365], [-1.824, 2.628, 12.369], [-8.662, 2.553, 12.587], [-15.471, 5.718, 13.198], [-1.883, 5.72, 13.214], [-5.4, 5.714, 13.263], [-12.024, 5.703, 13.279], [-8.595, 5.722, 13.513], [-3.641, 1.432, 13.694], [-0.014, 1.369, 13.652], [-13.731, 1.446, 13.695], [-6.959, 1.433, 14.015], [-10.355, 1.373, 13.974], [-5.257, 3.735, 14.759], [-12.067, 3.709, 14.762], [-1.786, 3.735, 14.709], [-15.584, 3.735, 14.706], [-8.647, 3.715, 14.913], [-0.01, 5.682, 15.426], [-3.572, 5.695, 15.515], [-10.45, 5.626, 15.669], [-13.824, 5.679, 15.512], [-6.835, 5.646, 15.718], [-6.898, 2.579, 16.346], [-10.391, 2.557, 16.317], [-13.84, 2.586, 16.159], [-0.017, 2.597, 16.137], [-3.519, 2.598, 16.185], [-5.152, 0.717, 17.086], [-8.656, 0.653, 17.063], [-12.176, 0.69, 17.009], [-15.617, 0.676, 16.862], [-1.756, 0.683, 16.87], [-6.902, 4.5, 18.019], [-10.392, 4.478, 17.982], [-13.882, 4.493, 17.839], [-0.024, 4.492, 17.8], [-3.485, 4.513, 17.857], [-5.149, 2.626, 18.712], [-8.647, 2.585, 18.693], [-12.185, 2.599, 18.625], [-15.596, 2.576, 18.52], [-1.786, 2.586, 18.553], [-5.137, 5.658, 19.432], [-8.658, 5.652, 19.435], [-12.178, 5.646, 19.351], [-15.638, 5.644, 19.27], [-1.742, 5.668, 19.282], [-6.902, 1.441, 20.145], [-10.43, 1.419, 20.078], [-13.921, 1.395, 20.031], [-0.014, 1.44, 19.964], [-3.426, 1.439, 20.141], [-5.169, 3.756, 21.116], [-8.648, 3.75, 21.068], [-12.149, 3.727, 20.985], [-15.627, 3.718, 20.912], [-1.757, 3.762, 20.936], [-6.892, 5.678, 21.794], [-10.446, 5.632, 21.734], [-13.912, 5.607, 21.689], [-0.04, 5.67, 21.649], [-3.409, 5.661, 21.793]]}, "structure_relaxed_in_r2scan": {"lattice_angstrom": [[0.0, 6.132, 0.0], [-17.344, 0.0, 0.0], [-3.07, 2.259, 38.757]], "species": ["Pd", "Pd", "Pd", "Pd", "Pd", "Ge", "Ge", "Ge", "Ge", "Ge", "Ge", "Ge", "Ge", "Ge", "Ge", "Pd", "Pd", "Pd", "Pd", "Pd", "Pd", "Pd", "Pd", "Pd", "Pd", "Ga", "Ga", "Ga", "Ga", "Ga", "Sb", "Sb", "Sb", "Sb", "Pd", "Ga", "Sb", "Sb", "Sb", "Sb", "Ga", "Ga", "Ga", "Ga", "Ga", "Sb", "Ga", "Sb", "Ga", "Sb", "Sb", "Sb", "Sb", "Sb", "Sb", "Ga", "Ga", "Ga", "Ga", "Sb", "Sb", "Sb", "Sb", "Ga", "Ga", "Ga", "Ga", "Sb", "Sb", "Sb", "Sb", "Ga", "Ga", "Ga", "Ga", "Sb", "Sb", "Sb", "Sb", "Ga", "Ga", "Ga", "Ga", "Sb", "Sb", "Sb", "Sb", "Ga", "Ga", "Ga", "Ga", "Sb", "Sb", "Sb", "Sb", "Ga", "Ga", "Ga", "Ga", "Sb", "Sb", "Sb", "Ga", "Ga", "Ga", "Sb", "Ga", "Ga", "Ga", "Ga", "Sb", "Sb", "Sb", "Sb", "Ga", "Sb", "Sb", "Sb", "Ga", "Ga", "Pd", "Pd", "Pd", "Pd", "Pd", "Pd", "Pd", "Pd", "Pd", "Pd", "Ge", "Ge", "Ge", "Ge", "Ge", "Ge", "Ge", "Ge", "Ge", "Ge", "Pd", "Pd", "Pd", "Pd", "Pd", "Pd", "Pd", "Pd", "Pd", "Pd", "Ge", "Ge", "Ge", "Ge", "Ge", "Ge", "Ge", "Ge", "Ge", "Ge", "Pd", "Pd", "Pd", "Pd", "Pd", "Pd", "Pd", "Pd", "Pd", "Pd", "Ge", "Ge", "Ge", "Ge", "Ge", "Ge", "Ge", "Ge", "Ge", "Ge", "Pd", "Pd", "Pd", "Pd", "Pd"], "cartesian_positions_angstrom": [[-14.307, 0.118, -16.559], [-10.776, 0.123, -16.536], [-7.302, 0.151, -16.458], [-3.828, 0.139, -16.374], [-0.346, 0.212, -16.362], [-5.589, 4.451, -15.74], [-9.062, 4.392, -15.754], [-2.076, 4.475, -15.69], [-15.995, 4.493, -15.707], [-12.523, 4.35, -15.756], [-14.251, 2.028, -14.96], [-10.871, 1.99, -14.871], [-7.367, 2.072, -14.803], [-3.854, 2.017, -14.798], [-0.301, 2.107, -14.687], [-12.612, 0.164, -14.275], [-9.008, 0.171, -14.148], [-5.705, 0.152, -13.974], [-15.907, 0.211, -13.921], [-2.034, 0.191, -13.916], [-5.586, 3.289, -13.488], [-2.17, 3.32, -13.453], [-9.234, 3.201, -13.42], [-15.762, 3.369, -13.449], [-12.575, 3.103, -13.4], [-10.902, 5.053, -12.899], [-0.314, 4.928, -12.64], [-3.89, 5.004, -12.572], [-7.443, 4.863, -12.708], [-14.051, 5.079, -12.536], [-14.513, 1.693, -11.787], [-5.463, 1.425, -11.602], [-2.566, 1.478, -11.576], [-9.322, 1.104, -11.588], [-11.978, 0.872, -11.555], [-11.121, 2.819, -10.044], [-8.726, 4.487, -10.022], [-0.012, 4.689, -9.885], [-12.996, 4.799, -9.896], [-4.284, 4.675, -9.81], [-15.172, 3.199, -9.622], [-6.438, 3.099, -9.649], [-2.12, 3.165, -9.512], [-8.708, 6.02, -7.721], [-17.324, 6.115, -7.614], [-10.823, 1.558, -7.636], [-4.345, 6.151, -7.591], [-15.174, 1.54, -7.562], [-12.988, 0.029, -7.583], [-6.549, 1.487, -7.552], [-2.15, 1.495, -7.503], [-13.008, 4.599, -5.42], [-8.672, 4.599, -5.42], [-4.336, 4.599, -5.42], [0.0, 4.599, -5.42], [-10.84, 3.066, -5.42], [-6.504, 3.066, -5.42], [-2.168, 3.066, -5.42], [-15.176, 3.066, -5.42], [-10.84, 1.533, -3.252], [-6.504, 1.533, -3.252], [-2.168, 1.533, -3.252], [-15.176, 1.533, -3.252], [-8.672, 0.0, -3.252], [-4.336, 0.0, -3.252], [0.0, 0.0, -3.252], [-13.008, 0.0, -3.252], [-8.672, 4.599, -1.084], [-4.336, 4.599, -1.084], [0.0, 4.599, -1.084], [-13.008, 4.599, -1.084], [-6.504, 3.066, -1.084], [-2.168, 3.066, -1.084], [-15.176, 3.066, -1.084], [-10.84, 3.066, -1.084], [-6.504, 1.533, 1.084], [-2.168, 1.533, 1.084], [-15.176, 1.533, 1.084], [-10.84, 1.533, 1.084], [-4.336, 0.0, 1.084], [0.0, 0.0, 1.084], [-13.008, 0.0, 1.084], [-8.672, 0.0, 1.084], [-4.336, 4.599, 3.252], [0.0, 4.599, 3.252], [-13.008, 4.599, 3.252], [-8.672, 4.599, 3.252], [-2.168, 3.066, 3.252], [-15.176, 3.066, 3.252], [-10.84, 3.066, 3.252], [-6.504, 3.066, 3.252], [-2.168, 1.533, 5.42], [-15.176, 1.533, 5.42], [-10.84, 1.533, 5.42], [-6.504, 1.533, 5.42], [0.0, 0.0, 5.42], [-13.008, 0.0, 5.42], [-8.672, 0.0, 5.42], [-4.336, 0.0, 5.42], [-17.349, 4.5, 7.429], [-4.365, 4.542, 7.508], [-12.992, 4.538, 7.502], [-2.188, 3.024, 7.599], [-15.168, 3.024, 7.595], [-6.586, 3.048, 7.669], [-8.68, 4.719, 7.815], [-10.771, 3.052, 7.652], [0.006, -0.073, 9.488], [-4.23, 0.036, 9.565], [-13.142, 0.023, 9.558], [-2.062, 1.52, 9.778], [-15.283, 1.533, 9.774], [-6.414, 1.586, 9.942], [-10.965, 1.584, 9.91], [-8.702, 6.229, 10.294], [-13.695, 4.464, 11.547], [-3.628, 4.398, 11.479], [0.007, 4.394, 11.569], [-6.871, 4.35, 11.952], [-10.401, 4.148, 11.823], [-5.322, 2.434, 12.291], [-12.075, 2.415, 12.27], [-15.459, 2.497, 12.277], [-1.841, 2.495, 12.274], [-8.525, 2.422, 12.314], [-15.548, 5.61, 13.165], [-1.833, 5.606, 13.137], [-5.163, 5.619, 13.238], [-11.959, 5.604, 13.204], [-8.765, 5.618, 12.866], [-3.492, 1.34, 13.766], [0.004, 1.291, 13.597], [-13.804, 1.268, 13.729], [-6.918, 1.236, 13.82], [-10.343, 1.332, 13.782], [-5.205, 3.624, 14.724], [-12.069, 3.633, 14.707], [-1.743, 3.631, 14.668], [-15.581, 3.624, 14.667], [-8.634, 3.634, 14.667], [-0.015, 5.551, 15.404], [-3.451, 5.536, 15.496], [-10.268, 5.504, 15.456], [-13.815, 5.517, 15.454], [-6.978, 5.48, 15.454], [-6.931, 2.434, 16.158], [-10.335, 2.436, 16.13], [-13.826, 2.431, 16.068], [0.014, 2.448, 16.058], [-3.477, 2.441, 16.124], [-5.204, 0.548, 16.906], [-8.625, 0.555, 16.94], [-12.07, 0.536, 16.855], [-15.596, 0.549, 16.81], [-1.705, 0.573, 16.859], [-6.914, 4.362, 17.821], [-10.351, 4.347, 17.801], [-13.839, 4.334, 17.755], [0.01, 4.357, 17.727], [-3.465, 4.356, 17.784], [-5.185, 2.477, 18.551], [-8.624, 2.477, 18.564], [-12.107, 2.461, 18.475], [-15.578, 2.46, 18.438], [-1.74, 2.486, 18.476], [-5.164, 5.524, 19.24], [-8.641, 5.526, 19.251], [-12.116, 5.51, 19.196], [-15.582, 5.515, 19.165], [-1.725, 5.536, 19.192], [-6.901, 1.293, 19.983], [-10.386, 1.283, 19.94], [-13.851, 1.259, 19.879], [0.02, 1.288, 19.859], [-3.44, 1.3, 19.966], [-5.169, 3.63, 20.937], [-8.625, 3.624, 20.922], [-12.103, 3.595, 20.841], [-15.596, 3.604, 20.812], [-1.746, 3.631, 20.846], [-6.883, 5.528, 21.607], [-10.392, 5.503, 21.584], [-13.857, 5.488, 21.553], [-0.01, 5.528, 21.54], [-3.433, 5.539, 21.622]]}}, {"contact_face": "(010)", "contact_strains_percent": [0.1, -2.4], "area_angstrom2": 106.4, "formula": "Ga50Ge43Pd48Sb48", "electron_barrier_eV": 0.47, "hole_barrier_eV": 0.07, "interface_energy_J_per_m2": 0.73, "k_mesh": [4, 2, 1], "largest_force_eV_per_angstrom": 0.061, "relaxation_settled": true, "thickest_mixed_layer_angstrom": 0.2, "contact_atoms": 91, "contact_atoms_over_3.6_angstrom_from_the_semiconductors": 61, "structure_from_the_learned_potential": {"lattice_angstrom": [[0.0, 6.132, 0.0], [-17.344, 0.0, 0.0], [-2.052, 1.526, 40.431]], "species": ["Pd", "Pd", "Ge", "Pd", "Pd", "Ge", "Ge", "Ge", "Ge", "Ge", "Pd", "Pd", "Pd", "Pd", "Pd", "Pd", "Pd", "Ge", "Ge", "Pd", "Ge", "Ge", "Ga", "Sb", "Sb", "Ga", "Ga", "Sb", "Sb", "Ga", "Ga", "Sb", "Sb", "Ga", "Sb", "Sb", "Ga", "Ga", "Ga", "Sb", "Ga", "Sb", "Ga", "Sb", "Ga", "Sb", "Sb", "Sb", "Sb", "Sb", "Ga", "Ga", "Ga", "Ga", "Sb", "Sb", "Sb", "Sb", "Ga", "Ga", "Ga", "Ga", "Sb", "Sb", "Sb", "Sb", "Ga", "Ga", "Ga", "Ga", "Sb", "Sb", "Sb", "Sb", "Ga", "Ga", "Ga", "Ga", "Sb", "Sb", "Sb", "Sb", "Ga", "Ga", "Ga", "Ga", "Sb", "Sb", "Sb", "Sb", "Ga", "Ga", "Ga", "Ga", "Sb", "Sb", "Ga", "Ga", "Ga", "Sb", "Sb", "Ga", "Ga", "Ga", "Sb", "Ga", "Ga", "Sb", "Sb", "Sb", "Sb", "Sb", "Ga", "Ga", "Sb", "Sb", "Ga", "Ge", "Ge", "Pd", "Ga", "Pd", "Ga", "Ga", "Pd", "Pd", "Ge", "Pd", "Pd", "Ge", "Pd", "Ge", "Pd", "Ge", "Pd", "Pd", "Ge", "Pd", "Pd", "Ge", "Ge", "Pd", "Pd", "Pd", "Ge", "Ge", "Ge", "Pd", "Pd", "Pd", "Ge", "Ge", "Ge", "Pd", "Pd", "Pd", "Pd", "Pd", "Pd", "Ge", "Ge", "Ge", "Ge", "Ge", "Ge", "Pd", "Pd", "Pd", "Ge", "Ge", "Ge", "Pd", "Pd", "Pd", "Ge", "Ge", "Ge", "Pd", "Pd", "Pd", "Pd", "Pd", "Pd", "Ge", "Ge", "Ge", "Ge", "Ge", "Ge"], "cartesian_positions_angstrom": [[-9.07, 6.044, -15.901], [-3.36, 6.02, -15.909], [-5.231, 1.537, -15.783], [-6.174, 5.33, -15.861], [-0.446, 5.332, -15.822], [-13.752, 3.748, -15.704], [-10.833, 1.614, -15.715], [-2.328, 3.708, -15.71], [-8.092, 3.7, -15.73], [-16.882, 1.558, -15.676], [-14.938, 6.049, -15.707], [-11.893, 5.375, -15.703], [-6.319, 3.025, -14.176], [-15.072, 2.416, -14.164], [-3.519, 2.31, -14.116], [-0.685, 2.976, -14.036], [-11.972, 2.999, -14.046], [-13.206, 0.696, -14.045], [-4.488, 4.652, -14.058], [-9.079, 2.264, -13.947], [-10.014, 4.651, -13.95], [-16.231, 4.659, -13.916], [-8.924, 6.092, -12.16], [-6.606, 1.458, -12.13], [-1.959, 1.465, -12.108], [-4.284, 6.121, -12.064], [-17.152, 5.936, -11.931], [-10.912, 1.777, -11.853], [-15.231, 1.596, -11.681], [-13.012, 0.135, -11.656], [-6.534, 3.03, -9.915], [-4.324, 4.553, -9.876], [-8.637, 4.693, -9.841], [-2.166, 2.969, -9.861], [-0.058, 4.582, -9.69], [-12.986, 4.594, -9.662], [-10.76, 3.172, -9.64], [-15.211, 3.162, -9.605], [-4.35, 6.072, -7.656], [-6.475, 1.57, -7.647], [-8.611, 6.141, -7.608], [-2.214, 1.532, -7.61], [-0.049, 6.154, -7.569], [-10.798, 1.532, -7.567], [-12.992, 0.043, -7.554], [-15.189, 1.518, -7.544], [-13.008, 4.599, -5.42], [-8.672, 4.599, -5.42], [-4.336, 4.599, -5.42], [0.0, 4.599, -5.42], [-10.84, 3.066, -5.42], [-6.504, 3.066, -5.42], [-2.168, 3.066, -5.42], [-15.176, 3.066, -5.42], [-10.84, 1.533, -3.252], [-6.504, 1.533, -3.252], [-2.168, 1.533, -3.252], [-15.176, 1.533, -3.252], [-8.672, 0.0, -3.252], [-4.336, 0.0, -3.252], [0.0, 0.0, -3.252], [-13.008, 0.0, -3.252], [-8.672, 4.599, -1.084], [-4.336, 4.599, -1.084], [0.0, 4.599, -1.084], [-13.008, 4.599, -1.084], [-6.504, 3.066, -1.084], [-2.168, 3.066, -1.084], [-15.176, 3.066, -1.084], [-10.84, 3.066, -1.084], [-6.504, 1.533, 1.084], [-2.168, 1.533, 1.084], [-15.176, 1.533, 1.084], [-10.84, 1.533, 1.084], [-4.336, 0.0, 1.084], [0.0, 0.0, 1.084], [-13.008, 0.0, 1.084], [-8.672, 0.0, 1.084], [-4.336, 4.599, 3.252], [0.0, 4.599, 3.252], [-13.008, 4.599, 3.252], [-8.672, 4.599, 3.252], [-2.168, 3.066, 3.252], [-15.176, 3.066, 3.252], [-10.84, 3.066, 3.252], [-6.504, 3.066, 3.252], [-2.168, 1.533, 5.42], [-15.176, 1.533, 5.42], [-10.84, 1.533, 5.42], [-6.504, 1.533, 5.42], [0.0, 0.0, 5.42], [-13.008, 0.0, 5.42], [-8.672, 0.0, 5.42], [-4.336, 0.0, 5.42], [-4.4, 4.543, 7.516], [-8.61, 4.555, 7.534], [-10.805, 3.111, 7.578], [-2.222, 3.083, 7.586], [-15.174, 3.104, 7.606], [-0.022, 4.607, 7.639], [-12.991, 4.638, 7.636], [-6.495, 2.933, 7.653], [-8.587, 0.056, 9.593], [-4.506, 6.015, 9.682], [-2.309, 1.444, 9.674], [-12.947, 0.163, 9.74], [-0.022, 0.119, 9.745], [-10.726, 1.63, 9.774], [-15.177, 1.638, 9.835], [-6.483, 1.621, 9.956], [-4.999, 4.084, 11.701], [-8.322, 4.762, 11.942], [-2.968, 2.425, 12.049], [-9.805, 2.44, 12.231], [-12.608, 5.444, 12.246], [-0.555, 5.596, 12.296], [-15.284, 2.582, 12.394], [-15.564, 4.889, 13.564], [-1.245, 3.274, 13.708], [-5.178, 1.62, 13.7], [-12.961, 3.171, 13.769], [-8.384, 0.759, 13.754], [-10.281, 5.157, 13.814], [-7.199, 3.052, 13.832], [-14.108, 0.773, 13.878], [-2.378, 0.768, 13.875], [-4.303, 5.379, 13.885], [-16.93, 1.437, 13.93], [-11.246, 1.398, 13.969], [-6.494, 0.156, 15.363], [-2.551, 4.535, 15.603], [-9.398, 2.164, 15.544], [-17.019, 3.819, 15.663], [-3.588, 2.18, 15.578], [-8.344, 4.563, 15.621], [-5.428, 3.878, 15.625], [-15.178, 2.131, 15.672], [-11.276, 3.788, 15.692], [-14.186, 4.525, 15.739], [-12.356, 0.032, 15.715], [-0.684, 0.05, 15.712], [-14.102, 0.74, 17.527], [-2.493, 0.756, 17.431], [-8.269, 0.776, 17.372], [-13.046, 3.128, 17.477], [-1.462, 3.167, 17.448], [-7.219, 3.16, 17.361], [-16.967, 1.495, 17.503], [-5.387, 1.482, 17.323], [-11.182, 1.465, 17.444], [-15.953, 5.203, 17.493], [-4.339, 5.243, 17.423], [-10.115, 5.22, 17.411], [-14.128, 4.535, 19.282], [-2.563, 4.552, 19.261], [-8.314, 4.554, 19.171], [-11.212, 3.805, 19.222], [-17.026, 3.817, 19.313], [-5.44, 3.814, 19.196], [-15.189, 2.15, 19.316], [-3.605, 2.143, 19.236], [-9.357, 2.145, 19.198], [-12.264, 0.062, 19.259], [-0.717, 0.09, 19.301], [-6.472, 0.104, 19.169], [-14.085, 0.728, 21.085], [-2.523, 0.75, 21.073], [-8.284, 0.743, 21.005], [-13.032, 3.133, 21.07], [-1.46, 3.145, 21.095], [-7.241, 3.158, 21.006], [-16.966, 1.487, 21.144], [-5.408, 1.486, 21.029], [-11.171, 1.485, 21.036], [-15.934, 5.184, 21.152], [-4.372, 5.203, 21.045], [-10.112, 5.206, 21.013], [-14.087, 4.527, 22.914], [-2.588, 4.517, 22.836], [-8.346, 4.505, 22.814], [-11.198, 3.825, 22.822], [-17.028, 3.826, 23.032], [-5.467, 3.826, 22.878], [-15.154, 2.137, 22.937], [-3.624, 2.144, 22.878], [-9.36, 2.129, 22.841], [-12.257, 0.063, 22.818], [-0.746, 0.063, 22.904], [-6.528, 0.057, 22.787]]}, "structure_relaxed_in_r2scan": {"lattice_angstrom": [[0.0, 6.132, 0.0], [-17.344, 0.0, 0.0], [-2.036, 1.514, 40.371]], "species": ["Pd", "Pd", "Ge", "Pd", "Pd", "Ge", "Ge", "Ge", "Ge", "Ge", "Pd", "Pd", "Pd", "Pd", "Pd", "Pd", "Pd", "Ge", "Ge", "Pd", "Ge", "Ge", "Ga", "Sb", "Sb", "Ga", "Ga", "Sb", "Sb", "Ga", "Ga", "Sb", "Sb", "Ga", "Sb", "Sb", "Ga", "Ga", "Ga", "Sb", "Ga", "Sb", "Ga", "Sb", "Ga", "Sb", "Sb", "Sb", "Sb", "Sb", "Ga", "Ga", "Ga", "Ga", "Sb", "Sb", "Sb", "Sb", "Ga", "Ga", "Ga", "Ga", "Sb", "Sb", "Sb", "Sb", "Ga", "Ga", "Ga", "Ga", "Sb", "Sb", "Sb", "Sb", "Ga", "Ga", "Ga", "Ga", "Sb", "Sb", "Sb", "Sb", "Ga", "Ga", "Ga", "Ga", "Sb", "Sb", "Sb", "Sb", "Ga", "Ga", "Ga", "Ga", "Sb", "Sb", "Ga", "Ga", "Ga", "Sb", "Sb", "Ga", "Ga", "Ga", "Sb", "Ga", "Ga", "Sb", "Sb", "Sb", "Sb", "Sb", "Ga", "Ga", "Sb", "Sb", "Ga", "Ge", "Ge", "Pd", "Ga", "Pd", "Ga", "Ga", "Pd", "Pd", "Ge", "Pd", "Pd", "Ge", "Pd", "Ge", "Pd", "Ge", "Pd", "Pd", "Ge", "Pd", "Pd", "Ge", "Ge", "Pd", "Pd", "Pd", "Ge", "Ge", "Ge", "Pd", "Pd", "Pd", "Ge", "Ge", "Ge", "Pd", "Pd", "Pd", "Pd", "Pd", "Pd", "Ge", "Ge", "Ge", "Ge", "Ge", "Ge", "Pd", "Pd", "Pd", "Ge", "Ge", "Ge", "Pd", "Pd", "Pd", "Ge", "Ge", "Ge", "Pd", "Pd", "Pd", "Pd", "Pd", "Pd", "Ge", "Ge", "Ge", "Ge", "Ge", "Ge"], "cartesian_positions_angstrom": [[-9.086, 6.069, -15.848], [-3.393, 6.053, -15.877], [-5.24, 1.57, -15.767], [-6.21, 5.352, -15.798], [-0.504, 5.344, -15.741], [-13.765, 3.752, -15.67], [-10.872, 1.616, -15.72], [-2.395, 3.724, -15.632], [-8.117, 3.73, -15.682], [-16.891, 1.568, -15.658], [-14.975, 6.048, -15.71], [-11.905, 5.368, -15.702], [-6.345, 3.025, -14.142], [-15.075, 2.413, -14.145], [-3.555, 2.261, -14.014], [-0.704, 2.993, -14.016], [-11.952, 2.988, -14.016], [-13.221, 0.698, -14.052], [-4.491, 4.639, -14.054], [-9.058, 2.243, -13.886], [-10.033, 4.619, -13.929], [-16.201, 4.64, -13.929], [-8.93, 6.079, -12.187], [-6.6, 1.419, -12.13], [-1.886, 1.441, -12.09], [-4.248, 6.147, -12.116], [-17.158, 5.871, -11.935], [-10.902, 1.756, -11.822], [-15.238, 1.547, -11.68], [-12.993, 0.11, -11.664], [-6.516, 3.045, -9.946], [-4.301, 4.574, -9.906], [-8.624, 4.715, -9.846], [-2.151, 2.957, -9.863], [-0.054, 4.566, -9.673], [-12.986, 4.568, -9.666], [-10.741, 3.184, -9.633], [-15.214, 3.123, -9.601], [-4.351, 6.074, -7.657], [-6.47, 1.581, -7.66], [-8.608, 6.157, -7.6], [-2.214, 1.53, -7.609], [-0.048, 6.157, -7.563], [-10.8, 1.528, -7.574], [-12.993, 0.028, -7.56], [-15.184, 1.506, -7.535], [-13.008, 4.599, -5.42], [-8.672, 4.599, -5.42], [-4.336, 4.599, -5.42], [0.0, 4.599, -5.42], [-10.84, 3.066, -5.42], [-6.504, 3.066, -5.42], [-2.168, 3.066, -5.42], [-15.176, 3.066, -5.42], [-10.84, 1.533, -3.252], [-6.504, 1.533, -3.252], [-2.168, 1.533, -3.252], [-15.176, 1.533, -3.252], [-8.672, 0.0, -3.252], [-4.336, 0.0, -3.252], [0.0, 0.0, -3.252], [-13.008, 0.0, -3.252], [-8.672, 4.599, -1.084], [-4.336, 4.599, -1.084], [0.0, 4.599, -1.084], [-13.008, 4.599, -1.084], [-6.504, 3.066, -1.084], [-2.168, 3.066, -1.084], [-15.176, 3.066, -1.084], [-10.84, 3.066, -1.084], [-6.504, 1.533, 1.084], [-2.168, 1.533, 1.084], [-15.176, 1.533, 1.084], [-10.84, 1.533, 1.084], [-4.336, 0.0, 1.084], [0.0, 0.0, 1.084], [-13.008, 0.0, 1.084], [-8.672, 0.0, 1.084], [-4.336, 4.599, 3.252], [0.0, 4.599, 3.252], [-13.008, 4.599, 3.252], [-8.672, 4.599, 3.252], [-2.168, 3.066, 3.252], [-15.176, 3.066, 3.252], [-10.84, 3.066, 3.252], [-6.504, 3.066, 3.252], [-2.168, 1.533, 5.42], [-15.176, 1.533, 5.42], [-10.84, 1.533, 5.42], [-6.504, 1.533, 5.42], [0.0, 0.0, 5.42], [-13.008, 0.0, 5.42], [-8.672, 0.0, 5.42], [-4.336, 0.0, 5.42], [-4.403, 4.536, 7.519], [-8.605, 4.543, 7.531], [-10.802, 3.108, 7.565], [-2.21, 3.088, 7.576], [-15.165, 3.107, 7.596], [-0.013, 4.611, 7.632], [-12.981, 4.645, 7.634], [-6.492, 2.915, 7.654], [-8.595, 0.024, 9.6], [-4.502, 6.017, 9.678], [-2.296, 1.446, 9.667], [-12.952, 0.169, 9.741], [0.011, 0.124, 9.729], [-10.713, 1.628, 9.769], [-15.167, 1.67, 9.823], [-6.507, 1.605, 9.973], [-4.986, 4.048, 11.71], [-8.336, 4.774, 11.989], [-2.942, 2.397, 12.056], [-9.848, 2.472, 12.225], [-12.701, 5.467, 12.268], [-0.537, 5.675, 12.302], [-15.315, 2.558, 12.41], [-15.574, 4.872, 13.593], [-1.21, 3.319, 13.693], [-5.168, 1.591, 13.665], [-12.987, 3.163, 13.779], [-8.401, 0.76, 13.766], [-10.326, 5.165, 13.81], [-7.176, 3.025, 13.828], [-14.136, 0.79, 13.915], [-2.406, 0.785, 13.888], [-4.282, 5.363, 13.863], [-16.95, 1.453, 13.966], [-11.253, 1.4, 13.948], [-6.486, 0.159, 15.366], [-2.547, 4.516, 15.598], [-9.422, 2.168, 15.546], [-16.993, 3.837, 15.68], [-3.6, 2.178, 15.595], [-8.333, 4.537, 15.581], [-5.43, 3.906, 15.631], [-15.18, 2.138, 15.707], [-11.284, 3.795, 15.692], [-14.157, 4.516, 15.735], [-12.343, 0.042, 15.725], [-0.703, 0.054, 15.719], [-14.084, 0.747, 17.544], [-2.5, 0.777, 17.458], [-8.258, 0.778, 17.321], [-13.048, 3.129, 17.496], [-1.445, 3.176, 17.448], [-7.205, 3.158, 17.34], [-16.961, 1.486, 17.504], [-5.386, 1.47, 17.327], [-11.166, 1.457, 17.46], [-15.938, 5.209, 17.51], [-4.32, 5.243, 17.427], [-10.109, 5.218, 17.399], [-14.139, 4.517, 19.33], [-2.566, 4.532, 19.275], [-8.313, 4.536, 19.15], [-11.208, 3.81, 19.221], [-17.031, 3.836, 19.325], [-5.451, 3.842, 19.198], [-15.213, 2.14, 19.314], [-3.648, 2.14, 19.231], [-9.35, 2.132, 19.172], [-12.278, 0.05, 19.257], [-0.73, 0.09, 19.279], [-6.492, 0.12, 19.169], [-14.076, 0.74, 21.09], [-2.522, 0.768, 21.044], [-8.276, 0.757, 20.996], [-12.993, 3.113, 21.064], [-1.452, 3.138, 21.098], [-7.224, 3.162, 21.003], [-16.971, 1.463, 21.126], [-5.409, 1.479, 21.045], [-11.15, 1.469, 21.007], [-15.938, 5.193, 21.146], [-4.363, 5.204, 21.037], [-10.089, 5.197, 20.994], [-14.084, 4.512, 22.834], [-2.599, 4.518, 22.808], [-8.348, 4.507, 22.79], [-11.189, 3.831, 22.821], [-17.044, 3.829, 22.992], [-5.457, 3.836, 22.875], [-15.176, 2.135, 22.924], [-3.612, 2.153, 22.882], [-9.363, 2.13, 22.832], [-12.236, 0.059, 22.805], [-0.772, 0.06, 22.883], [-6.537, 0.054, 22.782]]}}, {"contact_face": "(110)", "contact_strains_percent": [-2.4, -4.1], "area_angstrom2": 79.8, "formula": "Ga38Ge31Pd38Sb39", "electron_barrier_eV": 0.53, "hole_barrier_eV": 0.01, "interface_energy_J_per_m2": 0.49, "rough_electron_barriers_at_the_semiconductors_upper_and_lower_faces_from_the_field_in_its_middle_eV": [0.59, 0.46], "k_mesh": [4, 2, 1], "largest_force_eV_per_angstrom": 0.074, "relaxation_settled": true, "thickest_mixed_layer_angstrom": 1.6, "contact_atoms": 69, "contact_atoms_over_3.6_angstrom_from_the_semiconductors": 41, "structure_from_the_learned_potential": {"lattice_angstrom": [[0.0, 6.132, 0.0], [-13.008, 0.0, 0.0], [-1.96, -2.835, 40.98]], "species": ["Pd", "Pd", "Pd", "Pd", "Ge", "Ge", "Ge", "Ge", "Pd", "Pd", "Pd", "Pd", "Ge", "Ge", "Ge", "Ga", "Pd", "Pd", "Pd", "Pd", "Ga", "Ga", "Pd", "Sb", "Sb", "Sb", "Sb", "Sb", "Ga", "Ga", "Sb", "Ga", "Ga", "Ga", "Sb", "Sb", "Ga", "Sb", "Sb", "Sb", "Sb", "Ga", "Ga", "Ga", "Sb", "Sb", "Sb", "Ga", "Ga", "Ga", "Sb", "Sb", "Sb", "Ga", "Ga", "Ga", "Sb", "Sb", "Sb", "Ga", "Ga", "Ga", "Sb", "Sb", "Sb", "Ga", "Ga", "Ga", "Sb", "Sb", "Sb", "Ga", "Ga", "Ga", "Sb", "Sb", "Sb", "Ga", "Ga", "Ga", "Ga", "Sb", "Sb", "Sb", "Ga", "Ga", "Sb", "Ga", "Ga", "Ga", "Sb", "Sb", "Pd", "Sb", "Ga", "Sb", "Sb", "Ga", "Pd", "Pd", "Pd", "Pd", "Ge", "Ge", "Ge", "Ge", "Pd", "Pd", "Pd", "Pd", "Ge", "Ge", "Ge", "Ge", "Pd", "Pd", "Pd", "Pd", "Ge", "Ge", "Ge", "Ge", "Pd", "Pd", "Pd", "Pd", "Ge", "Ge", "Ge", "Ge", "Pd", "Pd", "Pd", "Pd", "Ge", "Ge", "Ge", "Ge", "Pd", "Pd", "Pd", "Pd", "Ge", "Ge", "Ge", "Ge"], "cartesian_positions_angstrom": [[-6.356, 2.918, -18.458], [-12.863, 2.935, -18.41], [-9.724, 5.941, -18.336], [-3.164, 6.007, -18.356], [-3.975, 3.569, -17.82], [-10.565, 3.543, -17.585], [-7.914, 4.535, -17.408], [-1.357, 4.591, -17.37], [-8.701, 2.174, -16.935], [-2.124, 2.242, -16.875], [-5.502, 5.249, -16.9], [-12.014, 5.256, -16.634], [-12.675, 1.604, -16.185], [-6.376, 1.692, -16.186], [-3.715, 0.571, -15.935], [-10.152, 0.5, -15.638], [-7.814, 6.002, -15.485], [-1.37, 0.012, -15.382], [-4.43, 2.93, -15.315], [-10.901, 2.828, -14.97], [-6.371, 4.103, -14.295], [-1.84, 2.428, -14.266], [-5.403, 0.337, -14.107], [-12.906, 4.396, -14.023], [-3.237, 4.844, -13.832], [-9.032, 4.366, -13.818], [-10.919, 1.671, -12.255], [-6.655, 1.728, -12.16], [-8.809, 0.097, -11.89], [-12.905, 6.085, -11.872], [-2.086, 1.489, -11.792], [-4.386, 0.187, -11.739], [-10.825, 3.021, -9.898], [-6.529, 3.064, -9.808], [-8.693, 4.627, -9.757], [-4.355, 4.593, -9.746], [-2.119, 3.145, -9.734], [-12.937, 4.607, -9.692], [-10.82, 1.562, -7.634], [-6.517, 1.538, -7.611], [-2.17, 1.546, -7.595], [-4.346, 6.14, -7.587], [-8.683, 6.128, -7.581], [-12.982, 0.037, -7.562], [0.0, 4.599, -5.42], [-8.672, 4.599, -5.42], [-4.336, 4.599, -5.42], [-10.84, 3.066, -5.42], [-6.504, 3.066, -5.42], [-2.168, 3.066, -5.42], [-10.84, 1.533, -3.252], [-6.504, 1.533, -3.252], [-2.168, 1.533, -3.252], [-8.672, 0.0, -3.252], [-4.336, 0.0, -3.252], [0.0, 0.0, -3.252], [-8.672, 4.599, -1.084], [-4.336, 4.599, -1.084], [0.0, 4.599, -1.084], [-6.504, 3.066, -1.084], [-2.168, 3.066, -1.084], [-10.84, 3.066, -1.084], [-6.504, 1.533, 1.084], [-2.168, 1.533, 1.084], [-10.84, 1.533, 1.084], [-4.336, 0.0, 1.084], [0.0, 0.0, 1.084], [-8.672, 0.0, 1.084], [-4.336, 4.599, 3.252], [0.0, 4.599, 3.252], [-8.672, 4.599, 3.252], [-2.168, 3.066, 3.252], [-10.84, 3.066, 3.252], [-6.504, 3.066, 3.252], [-2.168, 1.533, 5.42], [-10.84, 1.533, 5.42], [-6.504, 1.533, 5.42], [0.0, 0.0, 5.42], [-8.672, 0.0, 5.42], [-4.336, 0.0, 5.42], [-2.142, 3.142, 7.541], [-12.953, 4.6, 7.543], [-8.708, 4.57, 7.582], [-4.372, 4.587, 7.609], [-6.536, 3.033, 7.637], [-10.848, 2.993, 7.668], [-2.096, 1.488, 9.589], [-8.806, 0.144, 9.612], [-4.332, 0.093, 9.704], [-12.886, 6.091, 9.729], [-6.556, 1.57, 9.876], [-10.878, 1.733, 10.043], [-8.22, 2.361, 11.788], [-12.911, 4.376, 11.823], [-1.995, 2.672, 11.93], [-9.109, 4.843, 11.914], [-3.399, 5.259, 12.08], [-6.441, 3.905, 12.612], [-10.845, 3.072, 13.003], [-1.042, 0.149, 13.251], [-4.202, 3.118, 13.329], [-7.368, 0.091, 13.355], [-5.047, 0.782, 13.622], [-11.699, 0.766, 13.638], [-8.979, 1.842, 14.124], [-2.474, 1.767, 14.384], [-9.839, 5.538, 14.584], [-3.273, 5.514, 14.906], [-6.582, 2.429, 14.825], [-0.093, 2.381, 14.873], [-0.87, 4.795, 15.269], [-7.436, 4.814, 15.343], [-11.24, 3.772, 15.572], [-4.786, 3.805, 15.794], [-5.627, 0.094, 16.293], [-12.078, 0.044, 16.297], [-8.926, 3.162, 16.345], [-2.386, 3.192, 16.449], [-3.242, 0.751, 16.971], [-9.719, 0.721, 16.811], [-0.558, 1.741, 17.327], [-7.104, 1.771, 17.328], [-1.393, 5.496, 17.892], [-7.924, 5.484, 17.879], [-11.214, 2.403, 17.873], [-4.723, 2.435, 17.946], [-12.023, 4.814, 18.45], [-5.535, 4.85, 18.457], [-2.898, 3.829, 18.939], [-9.426, 3.799, 18.888], [-3.71, 0.105, 19.473], [-10.236, 0.083, 19.457], [-0.512, 3.153, 19.475], [-7.036, 3.161, 19.482], [-1.309, 0.735, 20.062], [-7.848, 0.749, 20.009], [-11.737, 1.746, 20.489], [-5.219, 1.776, 20.487], [-12.526, 5.467, 21.084], [-6.028, 5.485, 20.992], [-9.349, 2.411, 21.048], [-2.818, 2.424, 21.072], [-10.176, 4.805, 21.616], [-3.638, 4.843, 21.603], [-1.023, 3.786, 22.136], [-7.533, 3.816, 22.02]]}, "structure_relaxed_in_r2scan": {"lattice_angstrom": [[0.0, 6.132, 0.0], [-13.008, 0.0, 0.0], [-1.945, -2.832, 40.943]], "species": ["Pd", "Pd", "Pd", "Pd", "Ge", "Ge", "Ge", "Ge", "Pd", "Pd", "Pd", "Pd", "Ge", "Ge", "Ge", "Ga", "Pd", "Pd", "Pd", "Pd", "Ga", "Ga", "Pd", "Sb", "Sb", "Sb", "Sb", "Sb", "Ga", "Ga", "Sb", "Ga", "Ga", "Ga", "Sb", "Sb", "Ga", "Sb", "Sb", "Sb", "Sb", "Ga", "Ga", "Ga", "Sb", "Sb", "Sb", "Ga", "Ga", "Ga", "Sb", "Sb", "Sb", "Ga", "Ga", "Ga", "Sb", "Sb", "Sb", "Ga", "Ga", "Ga", "Sb", "Sb", "Sb", "Ga", "Ga", "Ga", "Sb", "Sb", "Sb", "Ga", "Ga", "Ga", "Sb", "Sb", "Sb", "Ga", "Ga", "Ga", "Ga", "Sb", "Sb", "Sb", "Ga", "Ga", "Sb", "Ga", "Ga", "Ga", "Sb", "Sb", "Pd", "Sb", "Ga", "Sb", "Sb", "Ga", "Pd", "Pd", "Pd", "Pd", "Ge", "Ge", "Ge", "Ge", "Pd", "Pd", "Pd", "Pd", "Ge", "Ge", "Ge", "Ge", "Pd", "Pd", "Pd", "Pd", "Ge", "Ge", "Ge", "Ge", "Pd", "Pd", "Pd", "Pd", "Ge", "Ge", "Ge", "Ge", "Pd", "Pd", "Pd", "Pd", "Ge", "Ge", "Ge", "Ge", "Pd", "Pd", "Pd", "Pd", "Ge", "Ge", "Ge", "Ge"], "cartesian_positions_angstrom": [[-6.364, 2.928, -18.414], [-12.85, 2.906, -18.383], [-9.745, 5.952, -18.339], [-3.162, 6.006, -18.356], [-3.966, 3.564, -17.832], [-10.551, 3.553, -17.593], [-7.917, 4.564, -17.4], [-1.346, 4.588, -17.404], [-8.692, 2.206, -16.863], [-2.105, 2.251, -16.85], [-5.487, 5.241, -16.877], [-12.009, 5.249, -16.597], [-12.664, 1.592, -16.173], [-6.354, 1.676, -16.169], [-3.733, 0.585, -15.939], [-10.145, 0.512, -15.676], [-7.82, 6.014, -15.461], [-1.386, 0.001, -15.406], [-4.416, 2.931, -15.303], [-10.912, 2.843, -14.913], [-6.397, 3.996, -14.231], [-1.855, 2.449, -14.266], [-5.434, 0.263, -14.083], [-12.92, 4.409, -14.026], [-3.25, 4.85, -13.829], [-9.028, 4.374, -13.824], [-10.938, 1.655, -12.244], [-6.677, 1.734, -12.158], [-8.81, 0.108, -11.882], [-12.92, 6.08, -11.868], [-2.085, 1.489, -11.793], [-4.395, 0.195, -11.743], [-10.821, 3.019, -9.898], [-6.525, 3.053, -9.796], [-8.687, 4.627, -9.762], [-4.356, 4.59, -9.75], [-2.115, 3.153, -9.733], [-12.931, 4.608, -9.695], [-10.817, 1.559, -7.637], [-6.515, 1.534, -7.607], [-2.168, 1.547, -7.601], [-4.343, 6.139, -7.586], [-8.679, 6.125, -7.575], [-12.981, 0.039, -7.56], [0.0, 4.599, -5.42], [-8.672, 4.599, -5.42], [-4.336, 4.599, -5.42], [-10.84, 3.066, -5.42], [-6.504, 3.066, -5.42], [-2.168, 3.066, -5.42], [-10.84, 1.533, -3.252], [-6.504, 1.533, -3.252], [-2.168, 1.533, -3.252], [-8.672, 0.0, -3.252], [-4.336, 0.0, -3.252], [0.0, 0.0, -3.252], [-8.672, 4.599, -1.084], [-4.336, 4.599, -1.084], [0.0, 4.599, -1.084], [-6.504, 3.066, -1.084], [-2.168, 3.066, -1.084], [-10.84, 3.066, -1.084], [-6.504, 1.533, 1.084], [-2.168, 1.533, 1.084], [-10.84, 1.533, 1.084], [-4.336, 0.0, 1.084], [0.0, 0.0, 1.084], [-8.672, 0.0, 1.084], [-4.336, 4.599, 3.252], [0.0, 4.599, 3.252], [-8.672, 4.599, 3.252], [-2.168, 3.066, 3.252], [-10.84, 3.066, 3.252], [-6.504, 3.066, 3.252], [-2.168, 1.533, 5.42], [-10.84, 1.533, 5.42], [-6.504, 1.533, 5.42], [0.0, 0.0, 5.42], [-8.672, 0.0, 5.42], [-4.336, 0.0, 5.42], [-2.139, 3.14, 7.542], [-12.957, 4.608, 7.543], [-8.716, 4.566, 7.587], [-4.372, 4.577, 7.607], [-6.543, 3.025, 7.633], [-10.856, 2.994, 7.665], [-2.084, 1.49, 9.6], [-8.798, 0.123, 9.638], [-4.335, 0.105, 9.686], [-12.881, 6.091, 9.729], [-6.56, 1.565, 9.863], [-10.866, 1.717, 10.032], [-8.117, 2.379, 11.838], [-12.951, 4.38, 11.819], [-1.951, 2.602, 11.987], [-9.096, 4.821, 11.945], [-3.461, 5.291, 12.118], [-6.418, 3.968, 12.623], [-10.875, 3.04, 12.917], [-1.062, 0.167, 13.242], [-4.2, 3.124, 13.316], [-7.363, 0.107, 13.38], [-5.044, 0.793, 13.658], [-11.723, 0.746, 13.658], [-9.02, 1.859, 14.123], [-2.512, 1.752, 14.405], [-9.842, 5.552, 14.592], [-3.276, 5.494, 14.927], [-6.604, 2.459, 14.781], [-0.108, 2.4, 14.812], [-0.868, 4.793, 15.277], [-7.464, 4.816, 15.358], [-11.24, 3.763, 15.536], [-4.79, 3.795, 15.816], [-5.651, 0.103, 16.264], [-12.066, 0.042, 16.301], [-8.932, 3.149, 16.344], [-2.379, 3.192, 16.448], [-3.243, 0.757, 16.965], [-9.717, 0.722, 16.828], [-0.543, 1.745, 17.306], [-7.094, 1.789, 17.317], [-1.391, 5.493, 17.884], [-7.91, 5.496, 17.898], [-11.204, 2.407, 17.881], [-4.721, 2.438, 17.967], [-12.024, 4.806, 18.442], [-5.529, 4.851, 18.424], [-2.881, 3.83, 18.922], [-9.405, 3.792, 18.881], [-3.708, 0.1, 19.443], [-10.237, 0.07, 19.439], [-0.491, 3.134, 19.468], [-7.018, 3.16, 19.486], [-1.309, 0.73, 20.039], [-7.85, 0.758, 20.014], [-11.715, 1.739, 20.47], [-5.207, 1.768, 20.475], [-12.531, 5.468, 21.045], [-6.026, 5.484, 20.937], [-9.329, 2.412, 21.04], [-2.806, 2.412, 21.038], [-10.173, 4.82, 21.618], [-3.633, 4.852, 21.572], [-1.02, 3.78, 22.105], [-7.526, 3.84, 22.029]]}}], "notes_on_the_results": {"notes": ["in 2 of its 4 cells the two crystals have mixed, so the interface isn't abrupt: the barrier there is that of the mixed layer found, and not of the contact's own crystal and face, and the interface energy includes the heat of that reaction, as far as this thin cell and short search let it go", "the search could add or remove atoms at the chemical potentials given, as if from a reservoir, and the interface energy includes what that gained; had the two crystals been their only source, with pure elements left over, the same cells would give 0.84 J/m², or less if those elements reacted in turn", "the calculated gap is 0.2 to 0.4 eV narrower than the measured one"]}, "run_times": ["structure search with the learned potential PET-MAD, 6 runs (144 to 213 atoms): 593 to 847 s each on 16 vCPUs (Intel Xeon).", "r²SCAN relaxation in our DFT code, 3 runs (185 to 213 atoms): 237 to 663 s each on 60 vCPUs (AMD EPYC, Intel Xeon).", "r²SCAN single point in our DFT code (213 atoms): 615 s on 60 vCPUs (AMD EPYC).", "r²SCAN single point in our DFT code, 2 runs (185 to 189 atoms): 206 to 269 s each on 60 vCPUs (AMD EPYC, Intel Xeon).", "r²SCAN relaxation in our DFT code (146 atoms): 257 s on 16 vCPUs (Intel Xeon).", "r²SCAN single point in our DFT code (146 atoms): 233 s on 16 vCPUs (AMD EPYC)."]}